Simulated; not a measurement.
{"formula": "ScPt4ZnGa2", "space_group": "P4/mmm", "property": "optical response and colour of a metal", "method": {"name": "r²SCAN", "program": "dft", "known_error": "In our tests on 21 metals, its reflectance near 633 nm missed the measured one by 4 percentage points in the median, but by 19 to 28 in copper, TiN and AuAl₂, and in an earlier test by 38 in VN."}, "notes": ["The spectrum is that of independent particles, without local fields or spin–orbit coupling. The free electrons' damping isn't calculated, but taken as 0.1 eV. The transitions between bands are smeared by 0.1 eV, and their lifetimes, which would smooth peaks and dips, are left out.", "A reflectance is a flat surface's at normal incidence, and the colour is that of its mirror reflection in daylight. They and ε are means over polarisations. The film is free-standing and has that mean ε, and the sunlight is AM1.5G. The sphere is far smaller than the wavelength, and a value for a range is a mean over photon energy.", "The lowest plasmon is taken as the first energy at which ε₁ rises through zero with an ε₂ under 2, or under 5 if that zero is sharp. The strongest peak of energy loss can lie far higher. Over 8 eV ε₁ often grazes zero, so the plasmon can be many eV wide, and another zero could have counted. Its energy hasn't been tested against measurement."], "structure": {"cell": {"a": 4.626, "c": 5.71}, "sites": [["Sc", "1a", 0, 0, 0], ["Pt", "4i", 0, 0.5, 0.2575], ["Zn", "1d", 0.5, 0.5, 0.5], ["Ga", "1b", 0, 0, 0.5], ["Ga", "1c", 0.5, 0.5, 0]], "relaxed_in": "r²SCAN", "starting_structure": "a calculated one from the Open Quantum Materials Database"}, "values": {"unscreened_plasma_energy_of_free_electrons_eV": 6.05, "least_unscreened_plasma_energy_over_polarisations_eV": 2.19, "polarisation_of_plasmon_and_onset": "across c", "lowest_plasmon_eV": 13.69, "interband_onset_eV": null, "reflectance_percent": {"450 nm": 48, "550 nm": 51, "633 nm": 53, "650 nm": 55}, "permittivity_at_633_nm": {"ε1": -0.83, "ε2": 15}, "interband_ε2": {"0.5 eV": 26, "0.75 eV": 20, "1 eV": 20, "1.25 eV": 25, "1.5 eV": 21, "2 eV": 14, "3 eV": 13, "5 eV": 8.6}, "plasmonic_quality_−ε1/ε2_at_633_nm": 0.06, "colour_CIELAB": {"L*": 76, "a*": 0, "b*": 3, "C*": 3}, "sunlight_absorbed_by_an_opaque_piece_percent": 40, "daylight_through_a_10_nm_film_percent": 29, "width_of_hyperbolic_range_eV": 0.0, "absorption_of_a_small_sphere_in_water_um2_per_um3": {"400 to 700 nm": 17, "700 to 1350 nm": 5.1}, "mean_interband_ε2_from_800_to_2500_nm": 22}, "ground_state": {"method": "r²SCAN", "program": "dft", "energy_above_hull_meV_per_atom": 100, "magnetic_order": "none"}, "notes_on_the_results": {"notes": ["The free electrons' plasma energy is 6.05 eV (7.2 across c and 2.2 along c). The plasmon is given for light polarised across c, where the crystal conducts best. That polarisation's ε₁ first rises through zero at 3.01 eV, but with an ε₂ of 11 that is too damped to count as a plasmon. The lowest zero that is sharp, or has little loss, is the plasmon at 13.69 eV.", "Up to 8 eV, the mean ε₂ of the transitions between bands has a local peak of 26 at 1.2 eV. For light polarised across c, the ε₂ of the transitions between bands is already over 1 at 0.3 eV, the lowest energy that is looked at, so no onset is given. A clear window, in which it stays under 1 just above the plasmon, is looked for only where the plasmon lies under 5 eV.", "At 633 nm, by axis, ε is −5.5 + 13i across c and 8.4 + 17i along c. Depending on the polarisation, it reflects 57% across c and 46% along c, a contrast of 11 points.", "The absorption of a small sphere of it in water has no strong, clear peak between 0.5 and 5 eV, but rises to 49 μm² per μm³ by 5 eV. The sphere's plasmon needs ε₁ near −3.5 and a small ε₂.", "From 0.3 eV, the lowest energy that is looked at, to 3.01 eV, ε₁ is negative for one polarisation and positive for another, and that is the widest of several such stretches. But to count as hyperbolic it has to be larger in size than ε₂ in both, and no such range is 0.05 eV wide. Within that stretch it comes nearest at 0.64 eV, where ε is −110 + 35i across c and 27 + 28i along c."]}, "run_times": {"this_property": ["r²SCAN single point with independent-particle optics (8 atoms, 490 k-points, 245-point k-mesh for the optics, 126 bands, k·p interpolation between the k-points): 94 s on 4 vCPUs (Intel Xeon)."]}}